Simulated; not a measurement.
{"formula": "KCuS", "space_group": "Pnma", "property": "Seebeck coefficient against doping and temperature", "of": {"carriers": "electrons"}, "method": {"name": "Boltzmann equation at a constant relaxation time, on r²SCAN's bands with spin–orbit coupling and without rVV10", "program": "The DFT code and BoltzTraP2 26.3.1", "known_error": "In our only tests with gaps over 1 eV in r²SCAN, on three oxides and TiCoSb, whose gaps reach 2.2 eV, it fell short of all 14 measured coefficients, typically by a third. Our checks add no k-points between the lines that a note describes, so a value can occasionally be off by several times what they show, above all where many bands cross near an edge, as in a supercell."}, "notes": ["Each mass is that of one parabolic band with as many electrons and the same conductivity or Seebeck coefficient.", "The values without an axis are for grains of all orientations side by side.", "While one sign of carrier conducts, the coefficient depends on how the relaxation time changes with energy, and not on its length. The second set of values has scattering in proportion to the density of states, which in doped crystals missed measurements by more, nearly always falling short, and sometimes had the wrong sign.", "Doping only moves the Fermi level in the static crystal's bands, which is crude at 10²¹ per cm³. Phonon drag and polarons are left out, and whether the crystal can be so doped or so heated isn't calculated.", "The remaining notes are on the crystal's structure and ground state.", "A real form can lie above another if it is made at high pressure or temperature. DFT can also misrank two forms, as r²SCAN puts rutile above anatase, and hcp Co above bcc.", "r²SCAN+rVV10 puts Cu's and Ag's filled d levels too high, so such a compound's gap is typically 0.6 to 1.1 eV too narrow, and can close."], "structure": {"cell": {"a": 10.629, "b": 5.224, "c": 6.179}, "sites": [["K", "4c", 0.1556, 0.25, 0.4791], ["Cu", "4a", 0, 0, 0], ["S", "4c", 0.4114, 0.25, 0.7278]], "relaxed_in": "r²SCAN+rVV10", "starting_structure": "a calculated one from the Materials Project"}, "values": {"net_doping_per_cm3": [1e+18, 1e+19, 1e+20, 1e+21], "seebeck_coefficient_microvolt_per_K": {"300 K": [-450, -256, -95, -33], "600 K": [-544, -348, -166, -64], "900 K": [-606, -408, -221, -90]}, "seebeck_coefficient_with_scattering_by_density_of_states_microvolt_per_K": {"300 K": [-404, -213, -62, -10], "600 K": [-490, -294, -114, -14], "900 K": [-540, -342, -154, -27]}, "seebeck_coefficient_by_axis_microvolt_per_K": {"a": {"300 K": [-452, -258, -93, -8], "600 K": [-538, -340, -154, -33], "900 K": [-587, -389, -198, -63]}, "b": {"300 K": [-451, -257, -96, -34], "600 K": [-546, -349, -168, -65], "900 K": [-608, -411, -224, -91]}, "c": {"300 K": [-448, -254, -93, -41], "600 K": [-541, -345, -164, -71], "900 K": [-605, -408, -222, -97]}}, "conductivity_over_relaxation_time_1e18_per_ohm_m_s": {"300 K": [0.053, 0.53, 5.1, 39], "600 K": [0.051, 0.5, 4.9, 38], "900 K": [0.047, 0.47, 4.6, 37]}, "conductivity_over_relaxation_time_by_axis_1e18_per_ohm_m_s": {"a": {"300 K": [0.018, 0.18, 1.8, 8.3], "600 K": [0.017, 0.17, 1.6, 8.2], "900 K": [0.015, 0.15, 1.4, 7.9]}, "b": {"300 K": [0.11, 1.1, 11, 89], "600 K": [0.11, 1.1, 11, 87], "900 K": [0.1, 1.0, 10, 84]}, "c": {"300 K": [0.027, 0.27, 2.5, 19], "600 K": [0.025, 0.25, 2.4, 19], "900 K": [0.023, 0.23, 2.2, 19]}}, "undoped_seebeck_coefficient_microvolt_per_K": {"900 K": -348}, "undoped_seebeck_coefficient_with_scattering_by_density_of_states_microvolt_per_K": {"900 K": -936}, "undoped_seebeck_coefficient_by_axis_microvolt_per_K": {"a": {"900 K": -1140}, "b": {"900 K": -173}, "c": {"900 K": -1128}}, "undoped_conductivity_over_relaxation_time_1e18_per_ohm_m_s": {"900 K": 0.0001}, "undoped_conductivity_over_relaxation_time_by_axis_1e18_per_ohm_m_s": {"a": {"900 K": 2.2e-05}, "b": {"900 K": 0.00026}, "c": {"900 K": 3.5e-05}}, "undoped_carriers_of_each_sign_per_cm3": {"900 K": 1500000000000000.0}, "fermi_level_above_the_conduction_band_bottom_eV": {"300 K": [-0.07, -0.01, 0.1, 0.39], "600 K": [-0.2, -0.07, 0.08, 0.38], "900 K": [-0.35, -0.17, 0.03, 0.36]}, "conductivity_mass_in_electron_masses": {"300 K": [0.53, 0.53, 0.56, 0.73], "600 K": [0.56, 0.56, 0.58, 0.74], "900 K": [0.6, 0.6, 0.62, 0.77]}, "seebeck_mass_in_electron_masses": {"300 K": [0.72, 0.72, 0.73, 1.1], "600 K": [0.74, 0.74, 0.76, 1.1], "900 K": [0.8, 0.8, 0.83, 1.1]}, "highest_power_factor_over_relaxation_time_1e10_W_per_m_K2_s": {"300 K": 4.8, "600 K": 15, "900 K": 30}, "doping_at_that_power_factor_per_cm3": {"300 K": 5e+19, "600 K": 9e+20, "900 K": 7e+20}, "seebeck_coefficient_at_that_power_factor_microvolt_per_K": {"300 K": -133, "600 K": -68, "900 K": -103}, "with_a_coefficient_of_at_least_100_microvolt_per_K": {"highest_power_factor_over_relaxation_time_1e10_W_per_m_K2_s": {"600 K": 14}, "doping_at_that_power_factor_per_cm3": {"600 K": 3e+20}, "seebeck_coefficient_at_that_power_factor_microvolt_per_K": {"600 K": -100}}, "gap_of_these_bands_eV": 1.91}, "ground_state": {"method": "r²SCAN+rVV10", "program": "dft", "energy_above_hull_meV_per_atom": 24, "magnetic_order": "none"}, "notes_on_the_results": {"notes": ["The bands have a gap of 1.91 eV, against a gap of 1.92 eV without spin–orbit coupling.", "Within 0.3 eV of their bottom, the conduction bands have minima at Γ (one valley).", "The sums count the calculated bands' states within 1.2 eV of the band edges, with BoltzTraP2's limit on the Fermi function's argument (fd._FD_XMAX) set to 60. For the second set, our script finds the mean squared velocity at each energy in bins of 0.005 meV, on up to eight randomly shifted k-meshes.", "BoltzTraP2 interpolated the bands from 337 k-points that symmetry leaves distinct, and misses further points near the edges by about 1 meV. The crystal's lattice planes lie up to 10.6 Å apart, so each k-point near a band edge was put on a line of 12 across the zone, at right angles to those planes. As a check, the sums were repeated with lines of half as many, and with a Fourier series that is smoother from one line to the next, each time with other random shifts. That changes the given tables of Seebeck coefficients and conductivities by 4% or less, with a coefficient's size taken as at least 86 μV/K and at most 500.", "The undoped values hang on the gap, and the coefficient above all on the assumption that electrons and holes have the same relaxation time. At 900 K they hold only for a perfect crystal, since a real one's defects can outnumber so few carriers. At 300 and 600 K so few carriers cross the gap that they aren't given.", "The highest power factor is sought among the dopings of 10¹⁷ to 10²¹ per cm³ that give the coefficient the carriers' own sign, and leave the Fermi level within 0.5 eV of the gap. At 600 K its coefficient is under 100 μV/K in size, so the carriers' own conduction of heat would leave a poor thermoelectric.", "The remaining notes are on the crystal's structure and ground state.", "Another structure of this formula, one from Alexandria in space group Cmcm, lies 12 meV per atom below the crystal."]}, "run_times": {"this_property": ["r²SCAN single point, 2 runs (12 atoms): 11 s (36 k-points) and 14 s (108 k-points) on 4 vCPUs (AMD EPYC).", "r²SCAN single point with band energies (12 atoms, 36 k-points, bands at 67 k-points): 7 s on 16 vCPUs (AMD EPYC).", "r²SCAN single point with band energies (12 atoms, 36 k-points, bands at 15 k-points): 12 s on 4 vCPUs (AMD EPYC).", "r²SCAN+SOC single point with band energies, 3 runs (12 atoms, 36 k-points): from 27 s (bands at 28 k-points) to 99 s (bands at 170 k-points) on 16 vCPUs (Intel Xeon), summing to 3.6 min.", "r²SCAN+SOC single point with band energies (12 atoms, 36 k-points, bands at 95 k-points): 64 s on 16 vCPUs (Intel Xeon).", "BoltzTraP2, band interpolation and Boltzmann transport, 3 runs (12 atoms, 13 bands): from 9 s (337 irreducible k-points) to 13 s (280 irreducible k-points) on 4 vCPUs (AMD EPYC), summing to 33 s.", "BoltzTraP2, band interpolation and search for valleys (12 atoms, 13 bands, 248 irreducible k-points): 2 s on 4 vCPUs (AMD EPYC).", "Together these used 81 vCPU-minutes."]}}